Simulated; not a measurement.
{"material": "amorphous SiO₂/largely crystalline HfO₂ with an oxide layer of 50% Mg and 50% Sr", "family": "dipole layers between amorphous silica and largely crystalline hafnia", "design": {"dopant": "Mg", "codopant": "Sr", "share": 50}, "added_cations_1e14_per_cm2": {"Mg": 3.63, "Sr": 3.63}, "method": "Learned potentials made this structure. NEP89 quenched the two films, and PET-MAD relaxed them, and then, with every mass set to 25 u, melted the middle of the stack at 5000 K, held it at 3200 K for 4.5 ps, cooled it to 1400 K in 9 ps and then to 100 K, and relaxed it. r²SCAN at 500 eV (PAW, Γ point, dipole correction) then relaxed it for up to 12 steps, towards 0.12 eV/Å. Atoms tagged 0 stayed where the potentials put them, and those tagged 2 moved as one body. The undoped stacks' and crystalline oxides' values were calculated beforehand in the DFT code, with the same PAW files. A threshold shift is the vacuum step of a blank, which is the same stack with a layer of HfO₂, less this stack's.", "check_against_measurements": "This method missed its check: for six elements, differences between mean shifts were 0.32 V off, where 0.25 was allowed and predicting no change gives 0.44. That supports a large change's direction, and not its size. The other quantities are unchecked. Measured with Sr alone, in other stacks: the most negative of five caps of unknown dose (Kirsch et al., Applied Physics Letters, 2008), whose shifts were 0.25 to 0.6 V in size (Sivasubramani et al., VLSI Symposium 2007).", "limits": "There is no silicon channel, gate metal or fixed charge, and the layer was put at the interface by hand. The potentials have no explicit long-range electrostatics. PET-MAD's energies favour large dipoles more than r²SCAN's do, so it probably exaggerates differences between layers. The slab's free faces can set its gap. The melt's height is fixed by an assumed volume for each oxide, which the added thickness mostly repeats.", "note": "This is one small glass. Its step scatters from glass to glass by 0.6 to 1.2 V, depending on the layer, so only the mean of many is a prediction. A state's shares are as the DFT code divides it among the atoms, and another division would give other shares.", "zero_of_the_shifts": "The blank only adds HfO₂ to HfO₂, which should shift nothing, yet its vacuum step lies 0.26 ± 0.05 V from that of the stack with no layer, for an unknown cause. So the zero of these shifts is unsure by about that much, and those from the blank were mostly more negative than the measured ones.", "threshold_shift_of_all_cells_V": {"mean": -0.717, "standard_error": 0.08, "cells": 128, "mean_from_the_stack_with_no_layer": -0.452}, "r2SCAN": {"vacuum_step_hafnia_less_silica_eV": -0.37, "slab_gap_eV": 3.62, "highest_filled_state_shares": {"O": 0.94, "Si": 0.01, "Hf": 0.05, "Sr": 0.0, "Mg": 0.01}, "lowest_empty_state_shares": {"O": 0.55, "Si": 0.07, "Hf": 0.03, "Sr": 0.16, "Mg": 0.2}, "threshold_shift_V": -1.32, "largest_force_left_eV_per_angstrom": 0.11, "dopants": {"Mg": {"effective_coordination_number": 3.94, "oxygen_bond_angstrom": 1.974, "share_of_its_oxygens_on_Si": 0.54, "share_of_its_oxygens_on_Hf": 0.46}, "Sr": {"effective_coordination_number": 5.26, "oxygen_bond_angstrom": 2.534, "share_of_its_oxygens_on_Si": 0.61, "share_of_its_oxygens_on_Hf": 0.67}}, "Si_O_Si_bridges": 38, "oxygens_on_one_Si": 20, "O_O_bonds": 0}, "structure_from_the_learned_potentials": {"cell_angstrom": [10.5, 10.5, 29.0], "elements": "O O O O O O O O O Si O O Si Si O Si Si Si O O O O O O O Si O O O O O Si O O O O O O O O O O Si Si Si O Si O O O Si O O O Si Si O O Si Si Si O Si O Si Si O O Si O Si Si O Hf O O O O O O O Hf Hf O O O Hf Hf O Hf O O O Hf Hf O Hf O O O Hf O O O O O O Hf O O O O Hf O O Hf O Hf Hf O O O O Hf O Hf O O O O O Hf O Hf Hf O Hf Hf O Hf O Hf O O O Sr O Sr Sr Mg O O O O O Mg O Mg Mg Sr", "tags": "1001000100101011101011011101100011011110001100100000001011101111101100002221211212211121211222111111121212112122211111221221121112222212212221221111111111111111", "positions_angstrom": [[1.46, 2.034, 10.432], [7.977, 2.748, 7.098], [0.426, 9.484, 7.68], [9.513, 10.419, 12.436], [2.584, 2.646, 5.97], [4.185, 0.449, 6.432], [9.515, 9.741, 5.494], [1.87, 5.34, 10.183], [2.039, 4.202, 7.997], [7.746, 1.691, 8.294], [6.727, 9.407, 19.86], [6.371, 1.012, 7.837], [2.241, 0.825, 9.702], [0.568, 9.525, 6.054], [7.41, 5.926, 13.482], [5.335, 5.192, 9.92], [2.691, 6.49, 13.15], [9.56, 9.828, 8.468], [5.866, 1.641, 12.08], [1.297, 8.131, 5.556], [8.675, 6.309, 10.203], [3.797, 0.449, 9.948], [8.597, 4.931, 5.856], [5.153, 9.079, 11.003], [7.394, 2.184, 9.809], [8.406, 9.494, 16.47], [0.085, 3.268, 6.468], [1.923, 4.077, 17.762], [5.866, 6.527, 10.756], [8.351, 9.051, 7.713], [9.152, 0.88, 8.298], [5.559, 10.349, 7.09], [7.848, 9.789, 14.994], [0.603, 7.453, 10.172], [2.138, 6.81, 7.732], [1.505, 10.041, 10.635], [9.427, 9.476, 10.03], [7.615, 3.669, 11.861], [6.106, 3.973, 14.042], [9.245, 4.48, 8.44], [2.243, 1.184, 8.123], [7.773, 6.522, 7.808], [10.026, 6.548, 11.09], [1.843, 8.342, 10.692], [9.147, 3.828, 6.932], [1.614, 5.299, 5.674], [7.582, 4.311, 13.351], [8.038, 7.598, 5.471], [1.598, 0.23, 5.721], [6.657, 4.666, 9.067], [1.607, 3.85, 6.478], [4.051, 5.562, 8.99], [10.165, 6.702, 6.836], [6.602, 9.758, 5.95], [6.504, 2.716, 11.097], [1.216, 6.734, 6.397], [7.474, 8.739, 11.621], [5.607, 7.84, 13.164], [4.346, 9.422, 9.686], [2.69, 1.112, 6.553], [6.084, 7.907, 11.623], [2.278, 7.757, 12.161], [9.034, 9.131, 11.598], [3.092, 8.379, 9.658], [5.438, 9.248, 18.791], [8.066, 5.465, 8.988], [5.198, 3.782, 10.795], [7.086, 4.263, 17.413], [8.619, 6.443, 6.435], [5.19, 9.317, 8.322], [2.451, 5.576, 8.745], [8.099, 9.102, 6.101], [5.537, 4.01, 21.712], [4.068, 7.511, 23.099], [2.772, 2.264, 23.474], [4.106, 8.896, 19.644], [5.214, 9.26, 23.525], [9.1, 6.04, 18.906], [7.623, 10.458, 17.526], [8.067, 4.012, 21.522], [8.865, 3.823, 14.215], [6.654, 5.76, 22.003], [1.403, 2.263, 21.999], [9.816, 3.706, 18.408], [5.801, 5.956, 15.997], [4.086, 5.776, 19.669], [1.405, 9.262, 21.997], [2.697, 7.398, 19.36], [10.466, 2.26, 23.526], [8.183, 0.514, 19.359], [1.69, 9.315, 19.909], [2.773, 9.265, 23.472], [2.771, 5.766, 23.473], [4.068, 0.51, 23.102], [8.018, 4.105, 19.187], [1.55, 5.703, 19.9], [0.411, 5.47, 18.245], [5.138, 1.752, 15.255], [0.482, 5.668, 16.241], [4.537, 4.003, 17.767], [5.343, 6.053, 14.092], [2.818, 7.512, 21.515], [9.292, 9.106, 19.448], [5.212, 5.76, 23.524], [1.903, 0.551, 17.891], [8.022, 5.763, 23.478], [7.3, 2.296, 19.75], [5.436, 3.441, 16.057], [0.287, 4.013, 21.713], [4.917, 0.089, 18.131], [0.288, 7.513, 21.712], [10.466, 9.262, 23.525], [9.318, 7.512, 23.105], [1.763, 2.327, 19.93], [9.959, 0.949, 18.767], [5.35, 5.841, 18.087], [3.922, 5.569, 12.596], [0.453, 9.641, 18.28], [4.066, 4.01, 23.103], [8.068, 0.512, 21.52], [6.773, 5.781, 19.714], [8.024, 2.264, 23.479], [8.069, 7.511, 21.52], [3.212, 3.838, 19.436], [1.022, 7.602, 18.143], [6.655, 2.262, 22.004], [1.552, 5.528, 13.788], [4.271, 2.213, 19.673], [3.784, 4.3, 15.164], [2.817, 0.512, 21.516], [5.54, 0.512, 21.712], [9.32, 0.511, 23.103], [0.289, 0.512, 21.708], [1.403, 5.764, 21.999], [2.488, 5.623, 15.948], [5.214, 2.261, 23.529], [6.656, 9.262, 22.002], [3.255, 0.551, 19.396], [5.542, 7.511, 21.711], [9.318, 4.011, 23.106], [8.023, 9.264, 23.477], [7.974, 7.652, 19.159], [2.815, 4.012, 21.518], [10.465, 5.762, 23.527], [6.008, 7.855, 18.142], [5.886, 10.402, 13.879], [3.368, 7.017, 14.583], [3.85, 3.046, 13.008], [9.56, 1.132, 14.609], [0.751, 2.317, 18.319], [8.382, 7.966, 17.088], [9.721, 7.743, 12.166], [10.31, 5.059, 11.656], [3.416, 6.647, 17.425], [10.01, 9.919, 16.428], [0.187, 4.169, 13.389], [0.79, 2.314, 13.233], [0.732, 3.876, 10.306], [0.538, 0.991, 11.875], [8.49, 5.92, 15.825]]}, "structure_after_r2SCAN": {"cell_angstrom": [10.5, 10.5, 29.0], "elements": "O O O O O O O O O Si O O Si Si O Si Si Si O O O O O O O Si O O O O O Si O O O O O O O O O O Si Si Si O Si O O O Si O O O Si Si O O Si Si Si O Si O Si Si O O Si O Si Si O Hf O O O O O O O Hf Hf O O O Hf Hf O Hf O O O Hf Hf O Hf O O O Hf O O O O O O Hf O O O O Hf O O Hf O Hf Hf O O O O Hf O Hf O O O O O Hf O Hf Hf O Hf Hf O Hf O Hf O O O Sr O Sr Sr Mg O O O O O Mg O Mg Mg Sr", "tags": "1001000100101011101011011101100011011110001100100000001011101111101100002221211212211121211222111111121212112122211111221221121112222212212221221111111111111111", "positions_angstrom": [[1.707, 2.118, 10.5], [7.977, 2.748, 7.098], [0.426, 9.484, 7.68], [9.506, 10.57, 12.348], [2.584, 2.646, 5.97], [4.185, 0.449, 6.432], [9.515, 9.741, 5.494], [1.857, 5.371, 10.194], [2.039, 4.202, 7.997], [7.746, 1.691, 8.294], [6.435, 9.88, 19.584], [6.371, 1.012, 7.837], [2.33, 0.892, 9.697], [0.568, 9.525, 6.054], [7.284, 6.018, 13.303], [5.346, 5.238, 9.914], [2.686, 6.655, 13.019], [9.56, 9.828, 8.468], [5.755, 1.67, 12.05], [1.297, 8.131, 5.556], [8.635, 6.36, 10.19], [3.865, 0.476, 9.919], [8.597, 4.931, 5.856], [5.086, 9.081, 11.005], [7.374, 2.184, 9.82], [8.102, 10.005, 16.2], [0.085, 3.268, 6.468], [1.717, 4.519, 17.471], [5.886, 6.588, 10.71], [8.351, 9.051, 7.713], [9.152, 0.88, 8.298], [5.559, 10.349, 7.09], [7.543, 10.281, 14.722], [0.557, 7.527, 10.102], [2.138, 6.81, 7.732], [1.494, 10.13, 10.553], [9.427, 9.517, 10.022], [7.596, 3.585, 11.956], [6.073, 4.084, 14.111], [9.245, 4.48, 8.44], [2.243, 1.184, 8.123], [7.773, 6.522, 7.808], [9.975, 6.685, 11.056], [1.792, 8.436, 10.588], [9.147, 3.828, 6.932], [1.614, 5.299, 5.674], [7.506, 4.419, 13.348], [8.038, 7.598, 5.471], [1.598, 0.23, 5.721], [6.657, 4.666, 9.067], [1.607, 3.85, 6.478], [4.051, 5.562, 8.99], [10.165, 6.702, 6.836], [6.602, 9.758, 5.95], [6.472, 2.722, 11.097], [1.216, 6.734, 6.397], [7.443, 8.849, 11.553], [5.605, 7.936, 13.136], [4.334, 9.433, 9.664], [2.69, 1.112, 6.553], [6.091, 7.958, 11.6], [2.223, 7.92, 12.076], [8.996, 9.253, 11.576], [3.049, 8.443, 9.571], [5.145, 9.75, 18.527], [8.066, 5.465, 8.988], [5.222, 3.85, 10.825], [6.988, 4.187, 17.057], [8.619, 6.443, 6.435], [5.19, 9.317, 8.322], [2.451, 5.576, 8.745], [8.099, 9.102, 6.101], [5.25, 4.466, 21.442], [3.781, 7.967, 22.83], [2.485, 2.72, 23.205], [3.804, 9.381, 19.356], [4.927, 9.717, 23.255], [8.719, 6.475, 18.291], [7.339, 10.992, 17.249], [7.78, 4.468, 21.252], [8.791, 4.061, 14.263], [6.367, 6.217, 21.733], [1.116, 2.72, 21.73], [9.63, 4.16, 18.323], [5.784, 6.383, 15.922], [3.771, 6.277, 19.46], [1.118, 9.719, 21.728], [2.378, 7.88, 19.116], [10.179, 2.717, 23.256], [7.911, 0.965, 19.116], [1.388, 9.79, 19.627], [2.486, 9.722, 23.202], [2.484, 6.223, 23.204], [3.781, 0.967, 22.832], [7.737, 4.486, 18.86], [1.24, 6.162, 19.626], [0.13, 5.922, 17.98], [4.706, 1.97, 15.047], [0.289, 6.028, 15.962], [4.345, 4.495, 17.59], [5.25, 6.168, 14.061], [2.531, 7.969, 21.245], [8.986, 9.536, 19.138], [4.926, 6.216, 23.255], [1.623, 1.001, 17.6], [7.735, 6.22, 23.209], [7.017, 2.725, 19.519], [5.251, 3.532, 16.021], [0.0, 4.469, 21.443], [4.628, 0.592, 17.861], [0.002, 7.969, 21.442], [10.179, 9.718, 23.255], [9.032, 7.968, 22.835], [1.518, 2.772, 19.639], [9.691, 1.389, 18.536], [4.993, 6.379, 17.871], [3.886, 5.715, 12.461], [0.16, 10.099, 17.994], [3.78, 4.466, 22.833], [7.781, 0.968, 21.251], [6.508, 6.196, 19.369], [7.737, 2.72, 23.21], [7.782, 7.967, 21.251], [2.964, 4.283, 19.21], [0.701, 8.05, 17.886], [6.368, 2.719, 21.735], [1.579, 5.682, 13.71], [4.014, 2.66, 19.414], [3.79, 4.639, 15.037], [2.53, 0.969, 21.246], [5.253, 0.969, 21.443], [9.033, 0.967, 22.834], [0.002, 0.968, 21.439], [1.116, 6.22, 21.729], [2.324, 5.87, 15.795], [4.927, 2.717, 23.26], [6.369, 9.718, 21.732], [2.946, 1.016, 19.14], [5.255, 7.967, 21.442], [9.031, 4.468, 22.837], [7.736, 9.721, 23.208], [7.67, 8.096, 18.828], [2.528, 4.469, 21.249], [10.178, 6.219, 23.258], [5.708, 8.365, 17.868], [5.438, 10.459, 13.788], [3.334, 7.236, 14.43], [3.829, 3.182, 12.97], [9.201, 1.522, 14.273], [0.48, 2.743, 18.053], [8.043, 8.486, 16.784], [9.694, 7.885, 12.141], [10.272, 5.287, 11.759], [3.121, 7.114, 17.186], [9.707, 10.416, 16.148], [0.046, 4.517, 13.504], [0.599, 2.753, 12.804], [0.938, 3.904, 10.957], [0.519, 1.112, 11.746], [8.306, 6.372, 15.636]]}, "run_times": ["melt and quench of 2 cells with the learned potential PET-MAD, 64 runs (160 atoms): 1,977 to 6,755 s each on 4 vCPUs (AMD EPYC, Intel Xeon).", "r²SCAN relaxation, 128 runs (160 atoms): 87 to 1,146 s each on 16 vCPUs (AMD EPYC, Intel Xeon).", "HSE06 single point, 4 runs (160 atoms): 406 to 487 s each on 16 vCPUs (AMD EPYC)."]}